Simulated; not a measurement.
{"formula": "C5H8N2O3", "space_group": "P2_1", "property": "spin–orbit splittings at the band edges", "method": {"name": "r²SCAN with spin–orbit coupling", "program": "dft", "known_error": "In our tests on 11 semiconductors with no atom heavier than tellurium, r²SCAN's split-off energies were typically 5% under the measured ones (in Carrier and Wei, arXiv:cond-mat/0403409), while its gaps are usually too narrow, and its spin splittings have had only one test against measurement (Sakano et al., arXiv:1205.3005)."}, "notes": ["The bands, and so the gap, were made self-consistent with spin–orbit coupling, with no atom moved.", "Coordinates of k are in the reciprocal axes of the conventional cell.", "The remaining notes are on the crystal's structure and ground state.", "In a crystal of molecules, the gap in r²SCAN+rVV10 was typically 35 to 45% narrower than by G₀W₀ in our tests."], "structure": {"cell": {"a": 4.855, "b": 6.424, "c": 9.375, "beta": 89.52}, "sites": [["C", "2a", -0.0126, 0, 0.2569], ["C", "2a", 0.1074, 0.8773, 0.752], ["C", "2a", 0.1346, 0.92, 0.123], ["C", "2a", 0.1529, 0.4152, 0.3282], ["C", "2a", 0.1999, 0.0394, 0.3712], ["H", "2a", -0.0196, 0.8863, 0.0417], ["H", "2a", 0.146, 0.3742, 0.7048], ["H", "2a", 0.1192, 0.5453, 0.4009], ["H", "2a", 0.2413, 0.7751, 0.1497], ["H", "2a", 0.3098, 0.4682, 0.2515], ["H", "2a", 0.3581, 0.6537, 0.8311], ["H", "2a", 0.3255, 0.0638, 0.9688], ["H", "2a", 0.4081, 0.2655, 0.476], ["O", "2a", 0.2425, 0.0291, 0.7957], ["O", "2a", 0.3161, 0.8884, 0.4264], ["O", "2a", 0.3237, 0.0736, 0.0736], ["N", "2a", 0.1816, 0.6807, 0.7745], ["N", "2a", 0.2525, 0.236, 0.4059]], "relaxed_in": "r²SCAN+rVV10", "starting_structure": "a measured one from the Crystallography Open Database"}, "values": {"r²SCAN_gap_without_the_coupling_eV": 4.85, "r²SCAN_gap_with_the_coupling_eV": 4.85, "valence_top_at": "Γ", "conduction_bottom_at": "near k = (0.17, 0, −0.04)", "valence_spin_splitting_meV": 0, "valence_spin_splitting_coefficient_α_eV_Å": "under 0.05", "conduction_spin_splitting_meV": 0}, "ground_state": {"method": "r²SCAN+rVV10", "program": "dft", "energy_above_hull_meV_per_atom": 165, "magnetic_order": "none"}, "notes_on_the_results": {"notes": ["Without the coupling, neither edge is a threefold level that lies clear of the other bands, so no split-off energy is given.", "Spins at the valence edge: the band's two branches lie within 1 meV of each other. Near Γ they have no splitting that is linear in k, or one with a coefficient under 0.05 eV Å. The fit gives about 0.007, which is too small to be resolved here.", "Spins at the conduction edge: the band's two branches lie within 1 meV of each other. The edge is a valley away from the k-points at which time reversal makes them meet, so it has no linear coefficient.", "The remaining notes are on the crystal's structure and ground state.", "Its volume ends 6% smaller than in the measured structure from which it began. The calculation leaves out thermal and zero-point expansion.", "Another structure of this formula, a measured one (COD 2008677) in space group P2_1/c, made of separate C₅H₆O₂N₂ and H₂O groups, lies 29 meV per atom below the crystal."]}, "run_times": {"this_property": ["r²SCAN single point (36 atoms, 36 k-points): 15 s on 4 vCPUs (AMD EPYC).", "r²SCAN single point (36 atoms, 120 k-points): 13 s on 16 vCPUs (AMD EPYC).", "r²SCAN single point with band energies, 2 runs (36 atoms, 36 k-points): 8 s (bands at 15 k-points) and 18 s (bands at 94 k-points) on 16 vCPUs (AMD EPYC).", "r²SCAN+SOC single point with band energies (36 atoms, 36 k-points, with a search for the band edges over many further k-points): 56 s on 16 vCPUs (AMD EPYC).", "Together these used 26 vCPU-minutes."]}}